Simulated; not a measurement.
{"formula": "EuO", "space_group": "Fm-3m", "property": "relaxed structure and ground state", "method": {"name": "r²SCAN+D3", "program": "dft", "in_general": "The crystal is relaxed with density functional theory in a plane-wave PAW code, using r²SCAN+D3, with spin. That is r²SCAN, a meta-GGA functional, with the D3(BJ) correction for dispersion forces. DFT starts from a learned potential's guess (PET-MAD or PET-OMat) where that lies near the starting structure, and from the starting structure too where the guess goes far. A few collinear magnetic orders are tried wherever a moment survives, and the relaxation keeps the starting symmetry unless such an order lowers it. All this is at 0 K, for perfectly ordered crystals, without zero-point energy, spin–orbit coupling or a Hubbard U. D3 adds an attraction between pairs of atoms, whose strength goes by their elements and their numbers of neighbours. It is used with Becke–Johnson damping and without its three-body term. D4 has one, but its pair terms differ too, since they depend on charges and have other fitted numbers. In the binding between layers, chains or molecules, that difference outweighed the triples in about half of 38 crystals that we compared. For some elements the pairs' strength can change abruptly with the number of neighbours, which put steps of up to 75 meV per atom in the energies of their measured crystals as we scaled the cells. Such steps turned up with Cr, Mn, Fe, Co, Ni, Ge, Mo, Tc, Ru, Pd, In, Sn, W, Re, Tl and Pb, though seldom with some of them.", "caveats": ["r²SCAN can make the volume of a compound of divalent Eu 5% too small. It also binds trivalent Eu too weakly, by about 0.6 eV for each Eu atom beyond its usual error, in our test against measurement.", "The ground state's runs didn't search the filling of the open d or f shell, so a state of lower energy, perhaps with a gap, may have been missed."]}, "notes": ["r²SCAN can make the volume of a compound of divalent Eu 5% too small. It also binds trivalent Eu too weakly, by about 0.6 eV for each Eu atom beyond its usual error, in our test against measurement."], "structure": {"cell": {"a": 5.026}, "sites": [["Eu", "4a", 0, 0, 0], ["O", "4b", 0.5, 0.5, 0.5]], "relaxed_in": "r²SCAN+D3", "starting_structure": "a measured one from the Crystallography Open Database", "before_relaxation": {"space_group": "Fm-3m", "cell": {"a": 5.144}, "sites": [["Eu", "4a", 0, 0, 0], ["O", "4b", 0.5, 0.5, 0.5]]}}, "values": {"volume_Å3_per_atom": 15.87, "density_g_per_cm3": 8.79, "formation_energy_eV_per_atom": -3.1, "band_gap_eV": 0.0, "magnetic_order": "ferromagnetic", "net_spin_moment_μB_per_formula_unit": 6.97, "largest_atomic_spin_moment_μB": 6.64}, "measured": ["Measured at an unlisted temperature: a = 5.144 Å (Wyckoff, Crystal Structures, volume 1, 1963; COD 9008633). The relaxed volume is 6.7% smaller."], "notes_on_the_results": {"notes": ["Relaxed EuO: space group Fm-3m, 2 atoms in the primitive cell, 15.87 Å³ per atom, 8.79 g/cm³", "Neighbours: Eu has 6 O at 2.51 Å [EuO₆ octahedron]. O has 6 Eu at 2.51 Å. The shortest Eu–Eu distance is 3.55 Å.", "Formation energy: −3.100 eV per atom, from distorted bcc Eu (space group Cmme, antiferromagnetic in r²SCAN+D3) and O₂ molecules.", "Magnetism: ferromagnetic, with a net moment of 6.97 μB per formula unit (μ₀M = 2.561 T). The pairs that O bridges at over 140° are Eu–O–Eu at 5.03 Å (180°). The moments within atomic spheres, whose radii are about 0.4 of each atom's shortest bond and so grow with it, are Eu 6.64, O −0.09 μB.", "This is the lowest state found from six collinear starts. On the structure relaxed from parallel spins, rougher runs with fewer k-points give the states these energies in meV per Eu, by the share of Eu–Eu pairs that are opposed: parallel, 0; 1/4 at 3.55 Å and half at 5.03 Å, +17.1; 1/3 at 3.55 Å and 1/3 at 5.03 Å, +23; 2/3 at 3.55 Å and none at 5.03 Å, +44; half at 3.55 Å and all at 5.03 Å, +52. With each relaxed and with the full k-points, the best other state of short period lies 43 meV per Eu higher. An order that turns over less often, as with two layers up and two down, or unevenly, as with one spin in four, lies closer to parallel spins, at +16.0 meV per Eu with the full k-points, but isn't counted as the best other state. The list leaves out further states, from +55 up.", "Band gap (r²SCAN+D3): none, as the valence and conduction bands overlap, by at least 0.33 eV. The density of states at the Fermi level, averaged over about 0.1 eV, is 0.49 per eV per atom. Its spin polarisation is 83%, in favour of the majority spin. It isn't a half-metal: the minority spin has a gap of 3.79 eV, but the Fermi level lies 0.28 eV above it. But r²SCAN puts europium's filled 4f states too high, which often closes a gap, and makes what is said of the two spins unreliable. The electrons here nearly fill whole bands, so the real crystal may well be a semiconductor."], "on_the_method": {"caveats": ["The density of states at the Fermi level, averaged over about 0.1 eV, is 0.49 per eV per atom. Its spin polarisation is 83%, in favour of the majority spin. It isn't a half-metal: the minority spin has a gap of 3.79 eV, but the Fermi level lies 0.28 eV above it. But r²SCAN puts europium's filled 4f states too high, which often closes a gap, and makes what is said of the two spins unreliable."]}}, "run_times": {"this_calculation": ["r²SCAN+D3 single point, 7 runs (spin-polarised): from 2 s (2 atoms, 7×7×7 k-mesh) to 11 s (8 atoms, 128 k-points, light settings) on 4 vCPUs (Intel Xeon), summing to 54 s.", "r²SCAN+D3 single point (8 atoms, 2,000 k-points, spin-polarised): 40 s on 16 vCPUs (Intel Xeon).", "r²SCAN+D3 relaxation, 4 runs (spin-polarised): from 16 s (2 atoms, 14×14×14 k-mesh, 4 steps) to 54 s (4 atoms, 576 k-points, 5 steps) on 4 vCPUs (Intel Xeon), summing to 1.9 min.", "r²SCAN+D3 relaxation, 2 runs (spin-polarised): 44 s (8 atoms, 432 k-points, 5 steps) and 3.0 min (4 atoms, 3,380 k-points, 4 steps) on 16 vCPUs (Intel Xeon).", "r²SCAN+D3 single point with band energies, 3 runs (2 atoms, 20×20×20 k-mesh, spin-polarised): from 11 s (bands at 6 k-points) to 41 s (bands at 17 k-points) on 4 vCPUs (Intel Xeon), summing to 65 s.", "s-dftd3, D3 dispersion energies at several volumes (2 atoms): 1 s on 4 vCPUs (AMD EPYC).", "Together these used 86 vCPU-minutes."]}}